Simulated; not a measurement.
{"formula": "Tl3AsS4", "space_group": "Pnma", "property": "relaxed structure and ground state", "method": {"name": "PBEsol", "program": "dft", "in_general": "The crystal is relaxed with density functional theory in a plane-wave PAW code, using PBEsol, a GGA functional, with spin. DFT starts from a learned potential's guess (PET-MAD or PET-OMat) where that lies near the starting structure, and from the starting structure too where the guess goes far. A few collinear magnetic orders are tried wherever a moment survives, and the relaxation keeps the starting symmetry unless such an order lowers it. All this is at 0 K, for perfectly ordered crystals, without zero-point energy, spin–orbit coupling, a Hubbard U or long-range dispersion forces.", "caveats": ["Spin–orbit coupling, which is left out, may narrow this gap. In our tests on 202 insulators with thallium, pooled over methods from PBE and r²SCAN to hybrids and G₀W₀, it took 0.15 eV off the gap in the median, and up to 1.0."]}, "values": {"volume_Å3_per_atom": 26.59, "density_g_per_cm3": 6.37, "formation_energy_eV_per_atom": -0.267, "band_gap_eV": 1.21, "least_direct_gap_eV": 1.27, "magnetic_order": "none"}, "structure": {"cell": {"a": 8.82, "b": 10.676, "c": 9.035}, "sites": [["Tl", "4c", 0.1103, 0.25, 0.1088], ["Tl", "8d", 0.0672, 0.5498, 0.3066], ["As", "4c", 0.2201, 0.25, 0.5273], ["S", "4c", 0.1904, 0.25, 0.7696], ["S", "4c", 0.4933, 0.25, 0.0699], ["S", "8d", 0.1518, 0.583, 0.9664]], "relaxed_in": "PBEsol", "starting_structure": "a measured one from the Crystallography Open Database", "before_relaxation": {"space_group": "Pnma", "cell": {"a": 8.894, "b": 10.855, "c": 9.079}, "sites": [["Tl", "4c", 0.1163, 0.25, 0.1094], ["Tl", "8d", 0.0612, 0.5494, 0.3042], ["As", "4c", 0.2193, 0.25, 0.5256], ["S", "4c", 0.194, 0.25, 0.7662], ["S", "4c", 0.496, 0.25, 0.068], ["S", "8d", 0.1557, 0.5869, 0.9646]]}}, "measured": ["Measured at an unlisted temperature: a = 8.894 Å, b = 10.855 Å and c = 9.079 Å (Wilson et al., American Mineralogist 78, 1096, 1993; COD 9001566). The relaxed volume is 2.9% smaller. In the measured cell, the relaxed fractional coordinates put every atom within 0.06 Å of its measured place."], "notes_on_the_results": {"notes": ["Relaxed Tl₃AsS₄: space group Pnma, 32 atoms in the primitive cell, 26.59 Å³ per atom, 6.37 g/cm³", "Neighbours: Tl1 has 5 S at 3.00 to 3.40 Å and 2 Tl at 3.69 Å [2 more S at 3.80 Å]. Tl2 has 7 S at 3.04 to 3.45 Å and 1 Tl at 3.69 Å. As has 4 S (3 at 2.18 and 1 at 2.21 Å) [AsS₄ tetrahedron]. S1 has 1 As at 2.21 Å and 5 Tl (2 at 3.04, 1 at 3.15 and 2 at 3.20 Å). S2 has 1 As at 2.18 Å and 6 Tl at 3.08 to 3.45 Å. S3 has 1 As at 2.18 Å and 4 Tl at 3.00 to 3.44 Å. The shortest Tl–As distance is 3.64 Å.", "Formation energy: −0.267 eV per atom, from hcp Tl (space group P6_3/mmc), grey As (space group R-3m) and orthorhombic S₈ (space group Fddd).", "Magnetism: no moments survive from a start with parallel spins.", "Band gap (PBEsol): 1.21 eV, indirect, from the zone-boundary point k = (0, 0, 0.5) to a point near k = (0.25, 0, 0). The least direct gap is 1.27 eV, at a point near k = (0, 0, 0.27). Spin–orbit coupling, which is left out, may narrow this gap. In our tests on 202 insulators with thallium, pooled over methods from PBE and r²SCAN to hybrids and G₀W₀, it took 0.15 eV off the gap in the median, and up to 1.0. Here k is in the reciprocal axes of the conventional cell."]}, "run_times": {"this_calculation": ["The learned potential PET-MAD, first guess at the structure, which DFT may not use (32 atoms): 12 s on 4 vCPUs (Intel Xeon).", "PBEsol single point (32 atoms, 18 k-points, spin-polarised): 30 s on 4 vCPUs (AMD EPYC).", "PBEsol relaxation, 2 runs (32 atoms): 13 s (54 k-points, 2 steps) and 20 s (18 k-points, 9 steps) on 16 vCPUs (AMD EPYC).", "PBEsol single point with band energies, 2 runs (32 atoms, 3×3×3 k-mesh): 12 s (bands at 32 k-points) and 16 s (bands at 49 k-points) on 16 vCPUs (AMD EPYC).", "Together these used 19 vCPU-minutes."]}}